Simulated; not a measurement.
{"formula": "Pb2Fe(CN)6", "space_group": "P-3", "property": "Bader charges", "method": {"name": "r²SCAN+rVV10, with Bader's analysis of the density", "program": "our DFT code", "known_error": "In our tests on over 100 crystals, our DFT code's and VASP's mean charges of an element differed by 0.01 e in the median, and by about 0.3 e at most, in perchlorates, where our DFT code's match a calculation with all the electrons."}, "notes": ["A Bader charge is not an oxidation state: in a salt it's usually smaller, and in an alloy it also counts how the atoms share the space.", "Our own script averages the atoms' charges, and gives any maximum of the density on a bond between two like atoms of a non-metal or metalloid to those atoms.", "The values leave out spin–orbit coupling.", "The remaining notes are on the crystal's structure and ground state.", "The gap in r²SCAN+rVV10 is typically 20 to 30% too narrow, by our tests.", "With spin–orbit coupling a gap in r²SCAN+rVV10 is usually too narrow, so it needn't be nearer the real one than the gap without."], "values": {"mean_charges_e": {"Pb": 1.47, "Fe": 1.05, "C": 0.87, "N": -1.53}, "mean_basin_volumes_Å3": {"Pb": 25.2, "Fe": 7.8, "C": 10.1, "N": 18.7}}, "structure": {"cell": {"a": 7.121, "c": 5.27}, "sites": [["Pb", "2d", "1/3", "2/3", 0.3899], ["Fe", "1a", 0, 0, 0], ["C", "6g", 0.06, 0.2423, 0.8037], ["N", "6g", 0.0912, 0.3983, 0.6937]], "relaxed_in": "r²SCAN+rVV10", "starting_structure": "a calculated one from the Materials Project"}, "ground_state": {"method": "r²SCAN+rVV10", "program": "our DFT code", "energy_above_hull_meV_per_atom": 207, "magnetic_order": "none"}, "run_times": {"this_property": ["Our DFT code, r²SCAN+rVV10 single point with Bader charges (15 atoms, 162 k-points): 10 s on 16 vCPUs (AMD EPYC)."]}}